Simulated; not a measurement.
{"formula": "Na2V3O7", "space_group": "P-3", "property": "band gap", "method": {"name": "HSE06, without phonons or spin–orbit coupling", "program": "dft", "known_error": "In our tests on seven magnetic oxides of Ti or V, HSE06's gap was 0.9 to 2.2 eV wider than the measured one."}, "notes": ["Excitations within a partly filled d shell can absorb light far below this gap.", "Coordinates of k are in the reciprocal axes of the conventional cell.", "The remaining notes are on the crystal's structure and ground state.", "r²SCAN+U can choose the wrong magnetic order, or give one to a crystal that really has none.", "A U can give moments to a compound with one d electron that really has none, as it does the metal SrVO₃, and VO₂, whose ions really pair."], "caution": "The crystal's structure or ground state is in some doubt; see the notes after the results.", "structure": {"cell": {"a": 10.878, "c": 9.516}, "sites": [["Na", "1a", 0, 0, 0], ["Na", "1b", 0, 0, 0.5], ["Na", "2d", "1/3", "2/3", 0.0702], ["Na", "2d", "1/3", "2/3", 0.427], ["Na", "6g", 0.0301, 0.507, 0.748], ["V", "6g", 0.1075, 0.7893, 0.9016], ["V", "6g", 0.1331, 0.3173, 0.5997], ["V", "6g", 0.1466, 0.83, 0.2506], ["O", "6g", 0.0249, 0.7257, 0.7109], ["O", "6g", 0.0545, 0.2966, 0.7895], ["O", "6g", 0.0617, 0.8251, 0.4318], ["O", "6g", 0.0825, 0.2482, 0.0674], ["O", "6g", 0.1463, 0.6658, 0.9388], ["O", "6g", 0.1688, 0.4783, 0.5631], ["O", "6g", 0.2091, 0.7213, 0.2528]], "relaxed_in": "r²SCAN+U (U = 1 eV on V)", "starting_structure": "a calculated one from the Materials Project"}, "values": {"band_gap_eV": 3.71, "gap_type": "direct", "valence_top_at": "Γ", "conduction_bottom_at": "Γ", "least_direct_gap_eV": 3.71, "sizes_of_the_largest_moments_within_atomic_spheres_μB": {"V": 0.72}}, "ground_state": {"method": "r²SCAN+U", "program": "dft", "energy_above_hull_meV_per_atom": 13, "band_gap_eV": 2.07, "magnetic_order": "ferromagnetic", "kind_of_order_is_decided_in_this_method": false}, "notes_on_the_results": {"notes": ["Both edges belong to the majority spin.", "The valence bands are as high at a point near k = (0.33, 0, 0.33), to within 0.01 eV.", "The remaining notes are on the crystal's structure and ground state.", "The magnetic order is undecided, since the lowest states are too close to rank with confidence."]}, "run_times": {"this_property": ["HSE06 single point with band energies (72 atoms, 9 k-points, bands at 1 k-point, spin-polarised): 2.3 min on 32 vCPUs (Intel Xeon)."]}}